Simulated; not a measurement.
{"formula": "Ba2La2NiTe2O12", "space_group": "R-3", "property": "surface energy and band edges", "of": {"face": "(0 1 -1 2)", "termination": "LaO, with O at 0.57 Å beneath it as cut"}, "method": {"name": "r²SCAN+U (U = 2.4 eV on Ni) on a slab, with HSE06 for the band edges that are marked so", "program": "dft", "known_error": "Magnets with a gap are untested, and on ten faces of other crystals ionisation energies were on average 0.8 eV too low in r²SCAN and 0.4 eV off in HSE06, and up to 1.7 and 1.1 too low. No slab in those tests had a U."}, "notes": ["The slab was started in the crystal's magnetic order, and no other was tried at the face.", "The band edges are the crystal's own, and leave out the face's states in the gap.", "The moments are sizes, for each element's outermost atoms, however deep those lie. Each is within a sphere whose radius is about 0.4 of its atom's shortest bond, so a change in that bond at the face changes the value by that alone.", "The cut breaks 14.3 La–O (2.52 to 2.73 Å), 10.7 Ba–O (2.70 to 3.12 Å) and 3.6 Te–O (1.97 Å) bonds per nm², for the two new faces together.", "With a U, the d or f electrons at a face may have several states, and no other was sought.", "The slab is bare and stoichiometric. A learned potential (PET-OMat) chose its cut and starting positions, from which r²SCAN+U relaxed it, with its middle held. A reconstruction may have been missed.", "The values leave out spin–orbit coupling.", "The remaining notes are on the crystal's structure and ground state.", "In our tests on oxides of divalent Mn or Ni, the gap in r²SCAN with a U was mostly too narrow, by up to 1.8 eV.", "r²SCAN+U can choose the wrong magnetic order, or give one to a crystal that really has none."], "caution": "Some of these results are doubtful; see the notes after them.", "values": {"surface_energy_J_per_m2": 1.3, "ionisation_energy_eV": 5.6, "electron_affinity_eV": 1.94, "ionisation_energy_hse06_eV": 6.25, "electron_affinity_hse06_eV": 1.62, "gap_at_face_eV": 2.73, "filled_surface_states_above_valence_top_eV": 0.63, "empty_surface_states_below_conduction_bottom_eV": 0.3, "tensile_surface_stress_averaged_over_directions_N_per_m": 0.4, "outer_atoms_move_out_from_slab_middle_A": {"La": -0.16, "O": -0.23}, "moment_within_spheres_of_topmost_atoms_μB": {"Ni": 1.64}, "their_moment_within_spheres_in_the_crystal_μB": {"Ni": 1.71}}, "structure": {"cell": {"a": 5.701, "c": 27.695}, "sites": [["Ba", "6c", 0, 0, 0.1361], ["La", "6c", 0, 0, 0.2896], ["Ni", "3a", 0, 0, 0], ["Te", "6c", 0, 0, 0.4147], ["O", "18f", -0.0033, 0.4607, 0.8846], ["O", "18f", 0.027, 0.5727, 0.296]], "relaxed_in": "r²SCAN+U (U = 2.4 eV on Ni)", "starting_structure": "a calculated one from the Open Quantum Materials Database", "slab": {"atoms": 114, "thickness_A": 27.9, "surface_cell": {"a": 5.7, "b": 9.8, "gamma": 90.0}}}, "ground_state": {"method": "r²SCAN+U", "program": "dft", "energy_above_hull_meV_per_atom": 0, "magnetic_order": "antiferromagnetic"}, "notes_on_the_results": {"notes": ["Relaxing moves O atoms by up to 1.8 Å, so the values are of a face that has rearranged, and may no longer end as it was cut."]}, "run_times": {"this_property": ["The learned potential PET-OMat, first guess at the structure, which DFT may not use (38 atoms): 10 s on 4 vCPUs (AMD EPYC).", "The learned potential PET-OMat, screening and relaxations of candidate slabs, 5 runs: from 8 s (at most 96 atoms) to 21 min (at most 200 atoms, 8 faces) on 16 vCPUs, summing to 33 min.", "r²SCAN+U relaxation in a fixed cell, 6 runs (spin-polarised, cell with vacuum): from 57 s (76 atoms, 6 k-points, 5 steps) to 8.1 min (152 atoms, 4 k-points, 7 steps) on 16 vCPUs (AMD EPYC), summing to 25 min.", "r²SCAN+U relaxation in a fixed cell, 2 runs (228 atoms, 4 k-points, spin-polarised, cell with vacuum): 10 min (6 steps) and 17 min (8 steps) on 32 vCPUs (AMD EPYC).", "r²SCAN+U single point, 14 runs (spin-polarised): from 20 s (38 atoms, 36 k-points) to 9.9 min (228 atoms, 4 k-points, cell with vacuum) on 16 vCPUs (AMD EPYC), summing to 38 min.", "r²SCAN+U single point (228 atoms, 4 k-points, spin-polarised, cell with vacuum): 6.0 min on 32 vCPUs (AMD EPYC).", "r²SCAN+U single point with band energies, 4 runs (spin-polarised): from 15 s (38 atoms, 12 k-points, bands at 1 k-point) to 11 min (114 atoms, 12 k-points, bands at 22 k-points, cell with vacuum) on 16 vCPUs (AMD EPYC), summing to 16 min.", "r²SCAN+U single point with band energies, 2 runs (228 atoms, 4 k-points, bands at 14 k-points, spin-polarised, cell with vacuum): 9.1 to 17 min each on 32 vCPUs (AMD EPYC).", "HSE06 single point with band energies (38 atoms, 12 k-points, bands at 3 k-points, spin-polarised): 1.9 min on 16 vCPUs (AMD EPYC).", "HSE06 single point, 2 runs (76 atoms, 6 k-points, spin-polarised, cell with vacuum): 1.7 to 2.0 h each on 32 vCPUs (AMD EPYC).", "HSE06 single point, out of memory, 2 runs (152 atoms, 2 k-points, spin-polarised, cell with vacuum): 20 to 39 s each on 16 vCPUs (AMD EPYC).", "Together these used 182 vCPU-hours.", "These runs were for 4 cuts of its faces together."]}}